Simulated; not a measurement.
{"formula": "DyP", "space_group": "Fm-3m", "property": "Seebeck coefficient against doping and temperature", "of": {"carriers": "holes"}, "method": {"name": "Boltzmann equation at a constant relaxation time, on r²SCAN's bands with spin–orbit coupling", "program": "VASP 6.6.1 and BoltzTraP2 26.3.1", "known_error": "In our tests on six undoped semimetals at 300 K, it had the wrong sign in four, and missed the measured coefficients by 9 to 177 μV/K. In later tests with our DFT code on ScAs and WSi₂, whose bands overlap by over 1 eV, it had the right signs, and missed their small coefficients by up to 7 μV/K. Our only test on a doped crystal whose bands overlap by over 0.1 eV in r²SCAN was Cu₃SbSe₄, which is really a semiconductor, and there it missed measured coefficients by up to 340 μV/K."}, "notes": ["The bands are VASP's, with its own PAW files, since our DFT code can't give spin–orbit coupling with the PAW files that we made to hold 4f in the core. So their gap without the coupling can differ from the ground state's.", "BoltzTraP2 interpolated the bands from 478 k-points that symmetry leaves distinct, and misses further points near the edges by about 1 meV.", "Each mass is that of one parabolic band with as many holes and the same conductivity or Seebeck coefficient. Those are of the holes alone, and count the undoped crystal's own among them.", "While one sign of carrier conducts, the coefficient depends on how the relaxation time changes with energy, and not on its length. The second set of values has scattering in proportion to the density of states, which in doped crystals missed measurements by more, nearly always falling short, and sometimes had the wrong sign. Among undoped semimetals it had the measured sign in CoSi, NbP, NbAs, TaAs and ScAs, but on r²SCAN's bands not in Fe₂VAl.", "Doping only moves the Fermi level in the static crystal's bands, which is crude at 10²¹ per cm³. Phonon drag and polarons are left out, and whether the crystal can be so doped or so heated isn't calculated.", "The remaining notes are on the crystal's structure and ground state.", "Dy is calculated as trivalent, with its 4f electrons held in the core, so their moment and levels are left out. Its PAW file is pslibrary's, regenerated with an added f projector that was set by agreement with VASP."], "caution": "Some of these results are doubtful; see the notes after them.", "values": {"net_doping_per_cm3": [1e+18, 1e+19, 1e+20, 1e+21], "seebeck_coefficient_microvolt_per_K": {"300 K": [-4, -4, -3, 10], "600 K": [-9, -8, -6, 21], "900 K": [-12, -12, -8, 30]}, "seebeck_coefficient_with_scattering_by_density_of_states_microvolt_per_K": {"300 K": [-5, -5, -4, 2], "600 K": [-10, -10, -8, 2], "900 K": [-15, -14, -13, -1]}, "conductivity_over_relaxation_time_1e18_per_ohm_m_s": {"300 K": [77, 77, 76, 85], "600 K": [79, 79, 78, 88], "900 K": [82, 82, 81, 91]}, "undoped_seebeck_coefficient_microvolt_per_K": {"300 K": -4, "600 K": -9, "900 K": -12}, "undoped_seebeck_coefficient_with_scattering_by_density_of_states_microvolt_per_K": {"300 K": -5, "600 K": -10, "900 K": -15}, "undoped_conductivity_over_relaxation_time_1e18_per_ohm_m_s": {"300 K": 77, "600 K": 79, "900 K": 82}, "undoped_carriers_of_each_sign_per_cm3": {"300 K": 3.1e+20, "600 K": 3.3e+20, "900 K": 3.6e+20}, "fermi_level_below_the_valence_band_top_eV": {"300 K": [0.38, 0.39, 0.41, 0.66], "600 K": [0.38, 0.39, 0.41, 0.65], "900 K": [0.38, 0.39, 0.41, 0.65]}, "conductivity_mass_in_electron_masses": {"300 K": [0.29, 0.29, 0.29, 0.36], "600 K": [0.29, 0.29, 0.3, 0.37], "900 K": [0.31, 0.31, 0.31, 0.38]}, "seebeck_mass_in_electron_masses": {"300 K": [0.53, 0.53, 0.54, 0.66], "600 K": [0.53, 0.54, 0.55, 0.67], "900 K": [0.55, 0.55, 0.57, 0.7]}, "highest_power_factor_over_relaxation_time_1e10_W_per_m_K2_s": {"300 K": 0.91, "600 K": 3.8, "900 K": 8.2}, "doping_at_that_power_factor_per_cm3": {"300 K": 1e+21, "600 K": 1e+21, "900 K": 1e+21}, "seebeck_coefficient_at_that_power_factor_microvolt_per_K": {"300 K": 10, "600 K": 21, "900 K": 30}, "overlap_of_these_bands_eV": 0.73}, "structure": {"cell": {"a": 5.665}, "sites": [["Dy", "4a", 0, 0, 0], ["P", "4b", 0.5, 0.5, 0.5]], "relaxed_in": "r²SCAN", "starting_structure": "a calculated one from the Materials Project"}, "ground_state": {"method": "r²SCAN", "program": "our DFT code", "energy_above_hull_meV_per_atom": 0, "magnetic_order_without_4f_moments": "none"}, "notes_on_the_results": {"notes": ["The undoped crystal's own electrons and holes change the coefficient by 10 μV/K or more up to 10²⁰ per cm³ at 300 K, up to 10²¹ at 600 K and up to 10²¹ at 900 K, and the second set's often at heavier doping and lower temperature too. Those values, of which some even have their sign reversed, hang on the overlap, and on giving electrons and holes the same relaxation time. r²SCAN can close a real gap. In our DFT code and without spin–orbit coupling, HSE06 gives these bands no gap.", "The bands have an overlap of 0.73 eV, against an overlap of 0.67 eV without spin–orbit coupling. A narrow gap or an overlap can change much with the method, and these results with it. The 4f electrons of Dy are held in the core. That leaves out their moments, which would scatter the carriers, and their levels, which may lie in the gap and trap them.", "Within 0.3 eV of their top, the valence bands have maxima at Γ (one valley, shared by 2 bands) and at Γ (one valley, 0.17 eV lower).", "If the real crystal has a gap, even HSE06 may leave it too narrow or closed, since the structure was relaxed without one, which can move the bonds that set it.", "The undoped values hang on the overlap, and the coefficient above all on the assumption that electrons and holes have the same relaxation time.", "The highest power factor is sought among the dopings of 10¹⁷ to 10²¹ per cm³ that give the coefficient the carriers' own sign, and leave the Fermi level within 0.5 eV of the overlap. At 300, 600 and 900 K it is still rising at one of those limits. At 300, 600 and 900 K its coefficient is under 100 μV/K in size, so the carriers' own conduction of heat would leave a poor thermoelectric."]}, "run_times": {"this_property": ["VASP, r²SCAN single point, 2 runs (2 atoms): 9 s (5×5×5 k-mesh, light settings) and 26 s (13×13×13 k-mesh) on 4 vCPUs (AMD EPYC).", "VASP, r²SCAN single point with band energies (2 atoms, 1,024 k-points, bands at 353 k-points): 66 s on 4 vCPUs (AMD EPYC).", "VASP, r²SCAN+SOC single point with band energies, 4 runs (2 atoms, 10×10×10 k-mesh): from 1.9 min (bands at 35 k-points) to 6.3 min (bands at 241 k-points) on 4 vCPUs (AMD EPYC), summing to 14 min.", "BoltzTraP2, band interpolation and Boltzmann transport (2 atoms, 4 bands, 478 irreducible k-points): 29 s on 4 vCPUs (AMD EPYC).", "BoltzTraP2, band interpolation and search for valleys (2 atoms, 4 bands, 478 irreducible k-points): 40 s on 4 vCPUs (AMD EPYC).", "Together these used 68 vCPU-minutes."]}}